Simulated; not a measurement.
{"formula": "CoAu4Zn5", "space_group": "P4/mmm", "property": "magnetic moments under pressure", "method": {"name": "r²SCAN, from cells of slightly less and more volume with the shape and atoms relaxed, at 0 K", "program": "dft", "known_error": "In our tests of r²SCAN on three strongly magnetic metals, the net moment's fall with pressure was within 12% of the measured one in two of them, but three times too small in YFe₂, and in 29 crystals whose d ln m/d ln V was 1 or more, another meta-GGA found no magnetic order in half, and typically differed by a factor of two in the rest."}, "notes": ["The values leave out spin–orbit coupling.", "The remaining notes are on the crystal's structure and ground state.", "r²SCAN puts the magnetic metals Cr, Fe and Co too low in energy beside many of their compounds, so one that has been made can seem unstable, most of all where that element is among its competing phases.", "r²SCAN can give a metal moments that are too large, or that the real one lacks, and can choose the wrong order."], "structure": {"cell": {"a": 3.119, "c": 15.353}, "sites": [["Co", "1a", 0, 0, 0], ["Au", "2g", 0, 0, 0.1879], ["Au", "2g", 0, 0, 0.395], ["Zn", "1d", 0.5, 0.5, 0.5], ["Zn", "2h", 0.5, 0.5, 0.0844], ["Zn", "2h", 0.5, 0.5, 0.2921]], "relaxed_in": "r²SCAN", "starting_structure": "a calculated one from the Alexandria database"}, "values": {"log_moment_slope_with_log_volume": 0.92, "hydrostatic_bulk_modulus_GPa": 135}, "ground_state": {"method": "r²SCAN", "program": "dft", "energy_above_hull_meV_per_atom": 32, "magnetic_order": "antiferromagnetic"}, "notes_on_the_results": {"notes": ["With 2% less and more volume (steps of 0.02 in ln V), and the shape and atoms relaxed, in the same magnetic order, the pressure changes by +2.83 and −2.55 GPa, which is a bulk modulus of 135 GPa. Each 1% of volume changes a by 0.35% and c by 0.29%.", "The integral of the spin density's size, which is 0.19 μB per atom, changes by −1.91% when squeezed and by +1.75% when stretched, so d ln m/d ln V is 0.92."]}, "run_times": {"this_property": ["r²SCAN relaxation in a fixed cell, 7 runs (20 atoms, 288 k-points, spin-polarised): from 14 s (2 steps) to 66 s (3 steps) on 16 vCPUs, summing to 4.9 min."]}}